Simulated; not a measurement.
{"material": "amorphous Sb₄₇Ge₁₅Te₃₈", "nominal_atomic_percent": {"Ge": 15.0, "Sb": 47.0, "Te": 38.0}, "how_its_cells_were_made": "A learned potential (a NEP) cooled 6 melts of about 100 atoms (starting temperature 1200 K) at 0.7 to 6.3 K/ps, under 0.3 GPa, and another, PET-MAD, annealed them. VASP, in r²SCAN+rVV10 without spin, then relaxed each glass's atoms and volume at 0 K. The melts were cooled under a load, which was chosen to bring six trial glasses near their measured densities. So fast a quench leaves more disorder than a real glass has, and the composition may really crystallise or unmix.", "cell": "Number 1 of 6. One cell's values scatter about the glass's.", "atoms_in_the_cell": {"Ge": 15, "Sb": 46, "Te": 37}, "structure": {"method": "A learned potential's quench, last relaxed in r²SCAN+rVV10 by our DFT code.", "cubic_cell_side_angstrom": 14.78, "positions_angstrom": {"Ge": [[6.42, 6.38, 1.47], [12.47, 7.46, 11.98], [12.06, 12.78, 2.19], [9.45, 7.53, 10.25], [12.42, 4.85, 12.32], [6.44, 14.25, 12.37], [11.64, 3.25, 14.24], [8.13, 6.97, 6.57], [3.2, 6.79, 3.68], [13.61, 0.12, 13.79], [11.85, 6.16, 4.79], [10.01, 12.92, 8.46], [13.9, 13.7, 9.08], [4.37, 12.87, 11.99], [8.45, 12.21, 0.54]], "Sb": [[2.17, 10.69, 9.59], [3.84, 2.07, 5.49], [7.4, 10.01, 11.67], [1.54, 8.82, 13.38], [0.17, 9.6, 2.56], [7.94, 10.25, 6.72], [5.19, 9.79, 0.24], [0.52, 3.96, 14.62], [4.41, 1.67, 10.0], [10.02, 10.1, 0.21], [4.47, 10.21, 12.18], [12.59, 9.54, 8.07], [4.66, 4.98, 12.76], [0.68, 13.99, 11.47], [12.5, 3.75, 5.9], [11.18, 2.05, 3.84], [5.82, 1.28, 7.46], [3.16, 7.15, 9.13], [7.71, 8.5, 14.22], [1.56, 0.48, 2.01], [9.43, 14.55, 4.54], [5.83, 4.26, 10.23], [10.66, 4.16, 8.12], [1.96, 3.11, 9.29], [8.47, 3.71, 4.03], [5.44, 6.88, 5.25], [1.12, 6.56, 7.05], [0.19, 6.14, 1.73], [13.47, 2.09, 1.08], [2.85, 2.99, 1.22], [7.48, 12.03, 8.99], [0.57, 2.06, 11.66], [12.91, 14.61, 4.75], [7.33, 3.49, 13.67], [6.1, 1.05, 14.49], [5.44, 13.23, 7.21], [7.04, 12.34, 4.92], [8.42, 3.15, 11.04], [3.02, 13.49, 9.74], [0.07, 1.86, 4.16], [2.49, 12.66, 5.38], [0.09, 10.53, 11.6], [3.7, 2.15, 13.34], [4.55, 10.83, 4.17], [12.67, 2.65, 10.64], [12.86, 0.9, 7.46]], "Te": [[8.04, 4.19, 6.91], [14.04, 4.96, 8.57], [1.49, 1.14, 6.7], [6.9, 7.67, 9.87], [4.93, 9.52, 6.73], [10.87, 11.45, 6.43], [12.92, 12.45, 14.47], [2.75, 13.86, 13.81], [13.4, 8.21, 5.53], [7.69, 0.41, 10.26], [8.57, 12.78, 12.78], [3.63, 5.03, 7.24], [1.88, 10.73, 0.65], [9.42, 3.92, 0.74], [10.58, 7.03, 7.91], [9.99, 0.66, 7.57], [14.43, 8.06, 10.21], [7.11, 1.24, 3.93], [0.13, 12.22, 3.76], [10.55, 9.8, 10.81], [9.83, 5.77, 12.22], [11.21, 1.12, 12.7], [9.42, 7.02, 4.18], [1.38, 4.91, 4.09], [5.91, 12.4, 1.09], [3.8, 14.51, 3.62], [5.77, 4.46, 3.39], [10.93, 10.38, 2.86], [13.65, 8.14, 14.28], [2.2, 5.37, 11.2], [6.67, 8.52, 3.19], [0.04, 11.48, 7.71], [3.72, 6.77, 1.1], [9.78, 14.27, 1.57], [11.77, 12.97, 10.42], [2.07, 8.98, 4.58], [12.22, 5.88, 2.21]]}}, "density": {"method": "The volume that VASP's r²SCAN+rVV10 gave after the learned potential's quench.", "known_error": "It was about 4% under the measured density in 32 chalcogenide glasses and films.", "g_per_cm3": 5.87}, "thermal_conductivity": {"method": "Calculated by the harmonic theory of Allen and Feldman, in r²SCAN+rVV10 without spin, by our plane-wave PAW DFT code. That relaxed the cell's atoms again at its volume, to 0.003 eV/Å, and found its force constants by perturbation theory, at 300 eV and Γ. They were interpolated to 4×4×4 wavevectors. The long-ranged forces of the Born charges are left out in this cell, where the filled and empty levels at that k-point, which may be a defect's, lie within 0.5 eV, and the levels there are smeared by 0.05 eV. A mode's diffusivity sums its couplings to the others by the heat flux, and we gave that sum's delta function a Gaussian's standard deviation of 0.3 meV, which is four spacings of the lower half of the modes. The modes have Bose–Einstein statistics, and the structure is frozen at every temperature. Anharmonicity, the long free paths of sound waves, any electrons' heat and a film's interfaces are left out.", "known_error": "It usually reads low, and it failed its check on changes. For about 35 chalcogenide glasses and films at room temperature, it gave a median of about 0.75 of the measured value, and 0.6 to 1.15 for eight in ten. Most bulk selenides read about 0.7, as did Ge₂Sb₂Te₅, the best-measured film, while one laboratory's films and two Te-rich glasses mostly read high. It followed the changes among bulk Ge–Ga–Se glasses, but among like tellurides it did worse than assuming none. Other temperatures are unchecked, and many such glasses soften or crystallise below 600 K.", "at_300_k_w_per_m_k": 0.164, "along_x_y_and_z_at_300_k_w_per_m_k": [0.178, 0.165, 0.15], "by_temperature_w_per_m_k": {"100 K": 0.154, "150 K": 0.16, "200 K": 0.163, "250 K": 0.164, "300 K": 0.164, "400 K": 0.165, "500 K": 0.165, "600 K": 0.165}}, "notes_on_the_results": {"remarks": ["3 of the 6 melts showed Bragg peaks at first, and ended amorphous only when cooled again, faster."]}, "run_times": ["r²SCAN+rVV10 relaxation, perturbation theory and Allen–Feldman sums in our DFT code (98 atoms): 937 s on 16 vCPUs (AMD EPYC)."]}